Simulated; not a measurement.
{"formula": "Sc3InCN", "space_group": "P-3m1", "property": "electric field gradients and quadrupole couplings", "method": {"name": "r²SCAN", "program": "dft", "known_error": "In our tests on 74 crystals, none a known magnet or with a U, 83 quadrupole couplings lay typically 10% from the measured ones, but small ones can be far off, and in four salts with nearly degenerate d orbitals Fe's Mössbauer splittings were mostly 1.6 to 3 times too large."}, "notes": ["The gradients are for atoms at rest. Vzz is the tensor's principal value of largest size. A coupling is the size of eQVzz/h, for the isotope's tabulated quadrupole moment Q (Stone, IAEA, INDC(NDS)-0833, 2021). A site's number counts its element's sites in the structure's order.", "Spin–orbit coupling is left out, which can move the gradients at and beside In. In our tests it moved some heavy elements' by next to nothing, and Bi's in Bi₂Se₃ by over half.", "The gradients are those of the magnetic state, whose order, uneven filling of the orbitals or slight distortion can give a site a gradient or an asymmetry that the structure's symmetry forbids. Where it makes a site's atoms differ, the largest is given. An NQR line leaves out the hyperfine field of that order, which would split it."], "caution": "The crystal's structure or ground state is in some doubt; see the notes after the results.", "values": {"sites": {"Sc1": {"Vzz_1e21_V_per_m2": 0.12, "asymmetry": 0.0, "isotope": "45Sc", "quadrupole_coupling_size_MHz": 0.649, "highest_NQR_line_MHz": 0.139}, "Sc2": {"Vzz_1e21_V_per_m2": -1.63, "asymmetry": 0.0, "isotope": "45Sc", "quadrupole_coupling_size_MHz": 8.67, "highest_NQR_line_MHz": 1.86}, "Sc3": {"Vzz_1e21_V_per_m2": 1.65, "asymmetry": 0.0, "isotope": "45Sc", "quadrupole_coupling_size_MHz": 8.77, "highest_NQR_line_MHz": 1.88}, "Sc4": {"Vzz_1e21_V_per_m2": 2.62, "asymmetry": 0.0, "isotope": "45Sc", "quadrupole_coupling_size_MHz": 14.0, "highest_NQR_line_MHz": 2.99}, "In": {"Vzz_1e21_V_per_m2": -28.8, "asymmetry": 0.0, "Vzz_axis": "along c", "isotope": "115In", "quadrupole_coupling_size_MHz": 538, "highest_NQR_line_MHz": 89.7}, "C": {"Vzz_1e21_V_per_m2": -0.04, "asymmetry": 0.0}, "N": {"Vzz_1e21_V_per_m2": 0.13, "asymmetry": 0.0, "isotope": "14N", "quadrupole_coupling_size_MHz": 0.065, "highest_NQR_line_MHz": 0.049}}}, "structure": {"cell": {"a": 3.277, "c": 20.619}, "sites": [["Sc", "1a", 0, 0, 0], ["Sc", "1b", 0, 0, 0.5], ["Sc", "2d", "1/3", "2/3", 0.1199], ["Sc", "2d", "1/3", "2/3", 0.3754], ["In", "2c", 0, 0, 0.244], ["C", "2d", "1/3", "2/3", 0.57], ["N", "2d", "1/3", "2/3", 0.9357]], "relaxed_in": "r²SCAN", "starting_structure": "a calculated one from the Open Quantum Materials Database"}, "ground_state": {"method": "r²SCAN", "program": "dft", "energy_above_hull_meV_per_atom": 83, "magnetic_order": "ferromagnetic"}, "notes_on_the_results": {"notes": ["By Löwdin's projections, In's p orbital along the axis of Vzz holds 1.13 electrons, and the two across it 0.61 each on average. These counts move charge from anions to cations, so they compare only between sites with like neighbours, and to about 0.03 electron. In our tests such counts followed large changes of a gradient, but not always those of about 10%.", "At Sc1, Sc2, Sc3, Sc4, C and N, a coarser mesh of k-points may change the gradient by up to a quarter, or by 0.04 × 10²¹ V/m² where it is small.", "The remaining notes are on the crystal's structure and ground state.", "DFT often gives a metal weak moments that the real one lacks, so this one's may not be real."]}, "run_times": {"this_property": ["r²SCAN single point with electric field gradients, 2 runs (12 atoms, spin-polarised): 23 s (450 k-points) and 41 s (1,444 k-points) on 16 vCPUs (AMD EPYC).", "r²SCAN single point (12 atoms, 450 k-points, spin-polarised): 27 s on 16 vCPUs (AMD EPYC).", "Together these used 24 vCPU-minutes."]}}